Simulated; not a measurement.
{"step": "SiF3I* → SiF3* + I*", "face": "CoSi₂(110)", "about": "Part of a network of reactions for the thermal atomic layer deposition of CoSi2 on itself. The slab was cut from the crystal at rev-vdW-DF2's lattice (a = 5.349 Å), and is 7.6 Å thick, with its lowest 60% of atoms held and Co and Si outermost. In rev-vdW-DF2 its surface energy is 16% above that of the lowest face that was tried, (111), at chemical potentials midway between those of the film's equilibria with its two neighbouring solids. In rev-vdW-DF2's tests of this slab with Cl, CO and an adatom, a finer k-mesh than the energies' moved an energy of adsorption by up to 0.03 eV (1.8%), a wider cell (where the site was the same) by 0.02 eV (1.3%), and more held layers by 0.03 eV (1.8%), where the percentages are of those energies' mean size.", "method": "Plane-wave PAW DFT in our DFT code. rev-vdW-DF2 made the structures and vibrations, from starts that learned potentials proposed, and r²SCAN+rVV10, optB88-vdW and RPBE are single points on those structures. optB88-vdW is close kin to rev-vdW-DF2, so their agreement shows little, and RPBE has no dispersion, so it binds large fragments too weakly. A star marks what is adsorbed. Each fragment is alone in its cell on a clean face, where a film that grows is crowded and rough. Energies are electronic, with no zero-point energy unless they say so. The slab is Co30Si60, with its lowest 54 atoms held, in a cell of 1.21 nm² by 25 Å, with a dipole correction. Its k-mesh is 2×2 shifted for structures and 3×3 shifted for energies, which are extrapolated from a Gaussian smearing of 0.2 eV. Each energy had a search for lower electronic states. rev-vdW-DF2's also tested for a magnet, and the other methods have spin only where it found one. Wavenumbers are with the slab held still, so by the reduced mass the stretch of a bond to one of its atoms is too low, by up to about half where that atom is much the lighter. Reactants and products are each at their lowest found, and apart, from runs that aren't among those timed here. For a metal complex that any cycle doses, a whole silane, H2, O2, O3 and N2O, that is only among the forms in which it lands from the gas. Free molecules and solids were relaxed in rev-vdW-DF2 too, in cells and meshes of their own, and each method has one cutoff for them and the slab. Atoms count as bonded within 1.22 times the sum of their covalent radii plus 0.1 Å, and hollows of different stacking aren't told apart.", "search": "The learned potential PET-MAD began 18 scans and 40 guesses with the bonds half made, and refined the lowest, which it also tried at 24 other places. Another learned potential climbed from 32 copies of the lowest tops. DFT tried 2 of the lowest paths, and a lower one may exist. Moves between sites and conformers are taken to be faster than the step. One calculator jumped between all these structures, which is the likely cause of any warning on its trajectory's energy.", "known_errors": ["Against 15 barriers of small molecules on Ru, Rh, Ir and NiAl, derived from measurements (three are those of functionals that match molecular beams, one of them RPBE), the mean absolute error was 0.41 eV (46% of the mean size) in rev-vdW-DF2, 0.50 (55%) in r²SCAN+rVV10, 0.35 (39%) in optB88-vdW and 0.16 (18%) in RPBE. On average rev-vdW-DF2 put the 7 from the gas 0.56 eV (77%) too low, the 5 splittings on the surface 0.29 eV (31%) too low and the 3 recombinations 0.28 eV (22%) too high. In rev-vdW-DF2, 29 differences between them of over 0.2 eV (0.87 on average) were 58% off, and 86% had the right sign. So rev-vdW-DF2 missed our pass mark (0.2 eV and 25%, with differences under 50% off and 85% right in sign). RPBE met it. Trends between faces are barely tested. No measured case had a halogen, a precursor or a large ligand, or was on Mo or a silicide.", "A random 162 steps were searched again on PET-MAD alone, about three times as hard and from another seed. In rev-vdW-DF2 its top was over 0.1 eV lower (about 14% of a typical barrier) in 24, and that much higher in 11. Only 10 of the lower ones were converged saddles that lead to the products, and those were at most 0.5 eV lower.", "As a test of the program alone, VASP made r²SCAN+rVV10 single points on the same structures for 1099 steps of smaller fragments without spin. Its barriers differed from our DFT code's by a mean 0.004 eV (0.6% of their mean size), and by at most 0.03."], "outcome": "The top is a saddle that was converged on DFT's forces, with a negative curvature along its mode. DFT relaxations from its two sides gave the structures before and after it. Those could stop at 0.05 eV/Å, so either may be a shelf and no true minimum.", "top_above_the_reactants_eV": {"rev-vdW-DF2": 0.3, "r²SCAN+rVV10": 0.33, "optB88-vdW": 0.32, "RPBE": 0.49, "range": "0.19 eV, 53% of their mean size (0.03 eV without RPBE)"}, "top_above_the_free_molecule_eV": {"rev-vdW-DF2": -0.2, "r²SCAN+rVV10": -0.24, "optB88-vdW": -0.27, "RPBE": 0.6, "range": "0.87 eV, 266% of their mean size (0.07 eV without RPBE)", "signs": "differ, but only by RPBE's"}, "reaction_energy_eV": {"rev-vdW-DF2": -1.19, "r²SCAN+rVV10": -1.42, "optB88-vdW": -1.1, "RPBE": -0.89, "range": "0.53 eV, 46% of their mean size (0.32 eV without RPBE)", "signs": "agree"}, "rates": {"about": "By transition-state theory, at kT/h over the highest in free energy of the top and the two sides, with no tunnelling, diffusion or count of equivalent paths. Where two fragments meet, a constant is per site, and is to be multiplied by both coverages. The adsorbate's atoms vibrate harmonically on a rigid slab, with imaginary modes and those under 50 cm⁻¹ raised to that, which understates the entropy of what is loosely bound.", "°C": [200, 300, 400], "forward": {"rev-vdW-DF2_zero_point_change_to_the_top_eV": -0.02, "rev-vdW-DF2_prefactor_over_the_top_at_300_°C_per_s": "1.7e+12", "log10_rate_constant_per_s": {"rev-vdW-DF2": [9.2, 9.8, 10.2], "r²SCAN+rVV10": [9.0, 9.6, 10.0], "optB88-vdW": [9.0, 9.6, 10.0], "RPBE": [7.2, 8.1, 8.8], "range": [2.0, 1.7, 1.4], "range_without_RPBE": [0.2, 0.2, 0.2]}}, "backward": {"rev-vdW-DF2_zero_point_change_to_the_top_eV": -0.01, "rev-vdW-DF2_prefactor_over_the_top_at_300_°C_per_s": "2.2e+12", "log10_rate_constant_per_s": {"rev-vdW-DF2": [-3.5, -0.7, 1.2], "r²SCAN+rVV10": [-6.2, -2.9, -0.7], "optB88-vdW": [-2.8, -0.1, 1.7], "RPBE": [-2.3, 0.2, 2.0], "range": [3.9, 3.1, 2.7], "range_without_RPBE": [3.4, 2.8, 2.4]}}, "from_the_gas": {"about": "Of an ideal gas that is trapped at every collision, and then either leaves or takes this step, on 15 sites a nm².", "collisions_per_site_and_s_at_10_Pa": [5500.0, 5000.0, 4600.0], "log10_chance_per_collision": {"rev-vdW-DF2": [-2.2, -2.4, -2.5], "r²SCAN+rVV10": [-1.8, -2.0, -2.2], "optB88-vdW": [-1.5, -1.8, -2.0], "RPBE": [-10.7, -9.4, -8.5], "range": [9.2, 7.6, 6.5], "range_without_RPBE": [0.7, 0.6, 0.5]}}}, "in_rev-vdW-DF2": {"apart": {"SiF3I*": "I to 1 Co", "SiF3*": "Si to 1 Co", "I*": "I to 1 Co and 1 Si"}, "along_the_path": {"before": {"eV_against_the_top_on_the_structures_mesh": -0.27, "parting_Si2–I5_Å": 2.45, "bonded": "I to 1 Co"}, "top": {"eV_against_the_top_on_the_structures_mesh": 0.0, "parting_Si2–I5_Å": 2.59, "bonded": "I to 1 Co"}, "after": {"eV_against_the_top_on_the_structures_mesh": -1.12, "parting_Si2–I5_Å": 4.01, "bonded": "Si to 1 Si; I to 1 Co and 1 Si"}}, "at_the_top": {"bonds_to_the_slab_Å": {"I5–Co(s)": [2.6]}, "own_bonds_Å": {"F1–Si2": 1.6, "Si2–F3": 1.61, "Si2–F4": 1.6, "Si2–I5": 2.59}, "bader_charge_e": -0.14, "bader_charges_e": {"F1": -0.84, "Si2": 2.67, "F3": -0.87, "F4": -0.86, "I5": -0.23}, "work_function_eV": {"clean": 5.09, "with_it": 5.29}, "d_band_centre_of_the_bonded_atoms_when_clean_eV": -1.17, "largest_move_of_a_slab_atom_Å": 0.1, "wavenumbers_cm-1": "76i 30 33 50 54 90 128 141 178 252 330 400 744 848 885", "structure_Å": "F1 0.00 0.00 4.54; Si2 0.08 0.13 2.94; F3 -1.25 0.97 2.62; F4 1.40 1.03 2.79; I5 -0.14 -2.44 2.69; Co(s) -0.29 -2.68 0.10"}}, "notes": ["SiF3I* is taken as it lands from the gas, with no full bond from its Si to the slab. A form with one may be much lower, and may be the one in which it lands on another face.", "In RPBE the reactant lies above the free molecule at this structure, so that method's rates here mean little."], "run_times": ["a search for a fragment's poses with the learned potential PET-MAD (95 atoms): 1,052 s on 16 vCPUs (AMD EPYC).", "a search for a step's saddles with the learned potential PET-MAD (95 atoms): 1,401 s on 16 vCPUs (AMD EPYC).", "rev-vdW-DF2 search for a saddle and its ends in our DFT code, with the learned potential PET-MAD choosing the steps (95 atoms): 860 s on 16 vCPUs (AMD EPYC).", "rev-vdW-DF2 relaxation of a slab in our DFT code (90 atoms): 25 s on 16 vCPUs (AMD EPYC).", "rev-vdW-DF2 single point on a slab in our DFT code, with a search for lower electronic states, 3 runs (90 to 95 atoms): 59 to 470 s each on 16 vCPUs (AMD EPYC, Intel Xeon).", "r²SCAN+rVV10 single point on a slab in our DFT code, with a search for lower electronic states, 2 runs (90 to 95 atoms): 132 to 430 s each on 16 vCPUs (AMD EPYC, Intel Xeon).", "optB88-vdW single point on a slab in our DFT code, with a search for lower electronic states, 2 runs (90 to 95 atoms): 87 to 154 s each on 16 vCPUs (Intel Xeon).", "RPBE single point on a slab in our DFT code, with a search for lower electronic states, 2 runs (90 to 95 atoms): 38 to 54 s each on 16 vCPUs (AMD EPYC).", "searches for saddles and their ends with a learned potential, and not DFT (95 atoms): 21 s on one shared H100.", "rev-vdW-DF2 force constants of an adsorbate by finite differences in our DFT code (95 atoms): 382 s on 16 vCPUs (AMD EPYC)."]}